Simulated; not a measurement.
{"material": "amorphous Ge₃₈As₁₅Se₂₄Te₂₃", "family": "selector and phase-change alloys", "design": {"base": "Ge", "second": "As", "second_percent": 15, "third": "Se", "third_percent": 24, "fourth": "Te", "fourth_percent": 23}, "nominal_atomic_percent": {"As": 15.0, "Ge": 38.0, "Se": 24.0, "Te": 23.0}, "method": "One cell of this glass, which learned potentials quenched from the melt and DFT then relaxed. One cell's values scatter about the glass's. The melts were cooled under a load, which was chosen to bring six trial glasses near their measured densities. So fast a quench leaves more disorder than a real glass has, and the composition may really crystallise or unmix. VASP then calculated the cells in r²SCAN+rVV10 at one k-point, without spin. A cell counts as relaxed if no force is over 0.15 eV/Å. A learned potential proposes how the ions follow a strain or a field, and directions in which it slides are pinned. That can leave one cell's modulus a fifth too high. The moduli are Voigt's averages, an upper bound. Neighbours are counted within 0.4 Å of the sum of their covalent radii but not across four-membered rings, and their means are over the atoms. The mean bond length averages each kind of bond's median. The formation energy is from the elements' crystals and molecules, whose runs had their own cutoff and k-meshes, with no correction. The electrons' responses are plain r²SCAN's. The spectrum is of independent electrons on a finer mesh, with the empty bands raised by HSE06's shift. Tauc's line is fitted where α is 100,000 to 400,000 per cm. The index is at 1550 nm, from that spectrum alone. The index leaves out the defects' absorption, below the Tauc gap or under 0.25 eV in r²SCAN. A nearly gapless cell's index can be a fifth from the others'.", "check_against_measurements": {"summary": "Against measurements on chalcogenide films and glasses, this method's mean error, and its root-mean-square error in a change, were: density 3% low and 4% (32 cases, and 1 with no value); Young's modulus 14% low and 20% (32 cases); index 7% high and 11% (18 cases); dielectric constant κ 4% high and 24% (8 cases, and 2 with no value); Tauc gap 22% low and 29% (27 cases). Over amorphous materials of all sorts, they were 1% high and 2% for 50 bond lengths, and 1% high and 13% for 53 coordination numbers. Between like materials the Tauc gap did no better than predicting no change. There were too few cases to judge dielectric constant κ. No formation energy or thermal conductivity was compared.", "properties": {"density": {"bar": "met", "least_change_taken_as_resolved": "10%"}, "Young's modulus": {"bar": "missed, with an error in a change of 20%, against a bar of 13% and 44% for predicting no change", "least_change_taken_as_resolved": "22%"}, "refractive index": {"bar": "missed, with an error in a change of 11%, against a bar of 3.5% and 22% for predicting no change", "least_change_taken_as_resolved": "13%"}, "mean bond length": {"bar": "missed, with an error in a change of 2.7% among films, against a bar of 2% and 22% for predicting no change", "least_change_taken_as_resolved": "4%"}, "mean coordination number": {"bar": "missed, with an error in a change of 13% (15% among films), against a bar of 10% and 69% for predicting no change", "least_change_taken_as_resolved": "17%"}}, "failed": {"Tauc gap, between like materials": "an error in a change of 29%, against a bar of 9% and 24% for predicting no change"}}, "atoms_in_the_cell": {"As": 14, "Ge": 37, "Se": 24, "Te": 23}, "density_g_per_cm3": 4.875, "youngs_modulus_gpa": 24.803, "mean_coordination": 2.878, "mean_bond_length_angstrom": 2.52, "formation_energy_ev_per_atom": -0.019, "bulk_modulus_gpa": 17.511, "shear_modulus_gpa": 9.812, "failures": [], "structure_from_the_learned_potential": {"cubic_cell_side_angstrom": 14.207, "positions_angstrom": {"As": [[4.569, 2.707, 13.739], [4.607, 12.73, 9.785], [5.703, 14.121, 4.042], [8.054, 3.879, 0.216], [7.601, 4.119, 3.901], [8.545, 5.907, 5.285], [8.701, 1.916, 1.555], [7.142, 5.459, 1.935], [4.146, 0.295, 13.421], [9.185, 0.752, 8.703], [9.832, 3.136, 3.377], [9.531, 1.22, 4.895], [5.09, 7.124, 7.628], [7.672, 12.537, 12.338]], "Ge": [[7.195, 1.031, 5.579], [9.781, 11.534, 1.203], [13.695, 1.352, 1.818], [6.297, 10.458, 11.965], [2.363, 7.848, 1.856], [10.477, 13.744, 11.218], [7.458, 2.409, 9.191], [0.775, 9.412, 13.609], [14.092, 4.724, 5.347], [2.289, 0.471, 11.852], [10.456, 10.201, 8.913], [12.597, 0.617, 5.568], [4.782, 7.243, 13.376], [13.684, 12.507, 10.325], [13.857, 11.963, 2.9], [8.042, 7.081, 12.089], [1.146, 4.978, 8.915], [2.81, 2.732, 3.42], [8.325, 8.352, 14.107], [14.032, 9.056, 9.768], [11.947, 3.917, 8.083], [6.743, 7.517, 5.851], [13.228, 10.85, 6.92], [12.197, 8.565, 1.838], [10.432, 1.489, 14.038], [5.733, 14.001, 11.589], [0.13, 10.353, 4.727], [7.292, 10.314, 8.446], [8.476, 4.159, 6.987], [8.885, 7.24, 2.02], [3.23, 8.387, 4.188], [10.332, 4.814, 14.111], [3.265, 6.747, 6.026], [10.226, 2.308, 6.995], [2.079, 0.467, 4.469], [2.151, 5.435, 11.976], [2.29, 3.533, 13.673]], "Se": [[11.799, 5.216, 6.011], [0.763, 2.171, 12.449], [2.941, 7.745, 11.966], [9.831, 9.969, 13.453], [0.585, 13.778, 6.063], [9.39, 1.673, 11.938], [3.978, 6.208, 1.127], [6.311, 2.84, 6.998], [12.326, 8.761, 7.873], [8.41, 8.886, 6.878], [5.96, 2.118, 10.949], [1.27, 3.548, 1.72], [0.746, 11.314, 8.613], [8.145, 4.697, 9.277], [6.166, 5.611, 12.335], [13.233, 10.75, 0.949], [2.461, 10.469, 5.067], [13.415, 2.445, 4.037], [2.71, 9.961, 0.859], [3.981, 13.864, 5.668], [10.922, 5.997, 1.885], [7.004, 8.64, 10.51], [12.104, 3.222, 14.097], [6.033, 9.296, 14.172]], "Te": [[4.681, 9.677, 7.913], [11.557, 13.419, 13.809], [7.508, 13.42, 7.419], [11.799, 13.446, 3.325], [10.391, 6.019, 11.791], [5.761, 8.841, 3.765], [9.49, 9.361, 3.309], [7.247, 12.579, 0.684], [0.317, 2.962, 7.503], [4.045, 4.556, 4.88], [13.926, 5.67, 10.984], [1.678, 13.488, 2.137], [5.044, 1.962, 2.208], [1.068, 7.063, 7.337], [0.189, 7.003, 0.651], [2.759, 0.285, 9.314], [12.726, 0.6, 9.932], [3.413, 4.362, 9.927], [13.419, 8.05, 4.221], [12.108, 10.626, 11.144], [0.947, 12.531, 12.459], [3.77, 11.129, 11.768], [11.039, 12.154, 7.115]]}}, "structure_relaxed_by_dft": {"cubic_cell_side_angstrom": 14.289, "positions_angstrom": {"As": [[4.821, 2.407, 14.005], [4.586, 12.711, 9.777], [6.454, 14.22, 3.582], [8.076, 3.814, 0.373], [7.768, 4.066, 3.985], [8.501, 5.966, 5.379], [8.868, 1.932, 1.754], [7.129, 5.386, 2.048], [4.231, 0.028, 13.51], [9.226, 0.889, 8.883], [10.095, 3.262, 3.488], [10.026, 1.455, 5.183], [4.972, 7.194, 7.66], [7.713, 12.478, 12.255]], "Ge": [[7.621, 0.955, 5.517], [9.737, 11.715, 1.312], [14.05, 1.655, 1.638], [6.253, 10.427, 12.006], [2.245, 7.885, 1.817], [10.514, 13.909, 11.289], [7.327, 2.4, 9.225], [0.606, 9.55, 13.708], [14.133, 5.013, 5.529], [2.336, 0.366, 11.966], [10.426, 10.46, 8.754], [13.237, 0.611, 5.565], [4.836, 7.256, 13.608], [13.715, 12.576, 10.336], [14.088, 12.188, 2.794], [8.104, 7.149, 12.238], [1.103, 5.084, 9.013], [2.378, 2.728, 3.681], [8.34, 8.426, 14.28], [13.851, 9.135, 9.702], [11.872, 4.432, 8.143], [6.636, 7.528, 5.889], [13.254, 11.004, 6.808], [12.171, 8.683, 1.78], [10.447, 1.506, 14.188], [5.756, 13.952, 11.586], [0.184, 10.55, 4.644], [7.292, 10.278, 8.574], [8.352, 4.288, 7.141], [8.817, 7.259, 2.122], [3.154, 8.309, 4.152], [10.31, 4.859, 14.232], [3.138, 6.748, 6.071], [10.236, 2.636, 7.315], [2.712, 0.22, 4.445], [2.395, 5.328, 12.03], [2.51, 3.463, 13.769]], "Se": [[11.738, 5.351, 5.86], [0.896, 2.118, 12.598], [3.049, 7.653, 12.12], [9.821, 10.113, 13.662], [1.075, 13.625, 5.973], [9.344, 1.689, 12.108], [3.953, 6.233, 1.246], [6.425, 2.698, 6.871], [12.225, 8.94, 7.686], [8.353, 8.804, 6.999], [5.808, 1.99, 10.946], [1.26, 3.82, 1.489], [0.662, 11.272, 8.637], [7.686, 4.768, 9.377], [6.291, 5.613, 12.681], [13.242, 10.898, 0.957], [2.491, 10.377, 5.17], [14.077, 2.518, 4.058], [2.608, 10.008, 0.843], [4.785, 13.105, 4.761], [10.916, 6.099, 1.886], [6.92, 8.509, 10.603], [12.085, 3.278, 14.164], [6.033, 9.364, 14.269]], "Te": [[4.688, 9.762, 7.967], [11.583, 13.532, 13.951], [7.706, 13.532, 7.498], [12.064, 13.648, 3.412], [10.378, 5.972, 11.851], [5.723, 8.836, 3.798], [9.526, 9.415, 3.341], [7.289, 12.796, 0.51], [14.278, 3.15, 7.651], [3.471, 4.225, 5.704], [14.195, 5.675, 11.26], [1.774, 13.776, 1.977], [4.805, 2.023, 2.344], [0.921, 7.203, 7.414], [0.094, 7.063, 0.551], [2.701, 0.154, 9.389], [12.806, 0.64, 10.0], [3.439, 4.369, 9.816], [13.512, 8.242, 4.112], [11.972, 10.799, 11.088], [0.896, 12.546, 12.486], [3.737, 11.085, 11.727], [11.12, 12.418, 7.027]]}}, "run_times": ["melt and quench on a learned NEP in LAMMPS, and an anneal on PET-MAD-S 1.6, 6 runs (95 to 102 atoms): 951 to 1,227 s each on 4 vCPUs (AMD EPYC).", "r²SCAN+rVV10 relaxation in VASP, 6 runs (95 to 102 atoms): 490 to 1,128 s each on 16 vCPUs (AMD EPYC, Intel Xeon).", "r²SCAN response to a field in VASP, with no result: 123 s on 16 vCPUs (AMD EPYC).", "r²SCAN+rVV10 elastic constants in VASP, 6 runs (95 to 102 atoms): 534 to 1,302 s each on 16 vCPUs (AMD EPYC, Intel Xeon).", "HSE06 levels in VASP, 4 runs (95 to 102 atoms): 122 to 263 s each on 16 vCPUs (AMD EPYC, Intel Xeon).", "r²SCAN optical spectrum in VASP, 4 runs (95 to 102 atoms): 539 to 700 s each on 16 vCPUs (AMD EPYC).", "r²SCAN response to a field in VASP, 3 runs (98 to 102 atoms): 1,342 to 2,878 s each on 16 vCPUs (AMD EPYC, Intel Xeon).", "r²SCAN+rVV10 force constants in VASP, 3 runs (98 to 102 atoms): 547 to 725 s each on 16 vCPUs (AMD EPYC)."]}